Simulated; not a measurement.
{"formula": "TaVMo2", "space_group": "Pmma", "property": "optical response and colour of a metal", "method": {"name": "r²SCAN", "program": "dft", "known_error": "In our tests on 21 metals, its reflectance near 633 nm missed the measured one by 4 percentage points in the median, but by 19 to 28 in copper, TiN and AuAl₂, and in an earlier test by 38 in VN."}, "notes": ["The spectrum is that of independent particles, without local fields or spin–orbit coupling. The free electrons' damping isn't calculated, but taken as 0.1 eV. The transitions between bands are smeared by 0.1 eV, and their lifetimes, which would smooth peaks and dips, are left out.", "A reflectance is a flat surface's at normal incidence, and the colour is that of its mirror reflection in daylight. They and ε are means over polarisations. The film is free-standing and has that mean ε, and the sunlight is AM1.5G. The sphere is far smaller than the wavelength, and a value for a range is a mean over photon energy.", "The lowest plasmon is taken as the first energy at which ε₁ rises through zero with an ε₂ under 2, or under 5 if that zero is sharp. The strongest peak of energy loss can lie far higher. Over 8 eV ε₁ often grazes zero, so the plasmon can be many eV wide, and another zero could have counted. Its energy hasn't been tested against measurement."], "values": {"unscreened_plasma_energy_of_free_electrons_eV": 7.17, "least_unscreened_plasma_energy_over_polarisations_eV": 6.41, "polarisation_of_plasmon_and_onset": "along b", "lowest_plasmon_eV": 11.47, "interband_onset_eV": null, "reflectance_percent": {"450 nm": 55, "550 nm": 57, "633 nm": 57, "650 nm": 57}, "permittivity_at_633_nm": {"ε1": -0.8, "ε2": 23}, "interband_ε2": {"0.5 eV": 80, "0.75 eV": 41, "1 eV": 33, "1.25 eV": 29, "1.5 eV": 26, "2 eV": 23, "3 eV": 21, "5 eV": 17}, "plasmonic_quality_−ε1/ε2_at_633_nm": 0.03, "colour_CIELAB": {"L*": 80, "a*": -1, "b*": 2, "C*": 2}, "sunlight_absorbed_by_an_opaque_piece_percent": 33, "daylight_through_a_10_nm_film_percent": 18, "width_of_hyperbolic_range_eV": 0.0, "absorption_of_a_small_sphere_in_water_um2_per_um3": {"400 to 700 nm": 11, "700 to 1350 nm": 4.2}, "mean_interband_ε2_from_800_to_2500_nm": 38}, "structure": {"cell": {"a": 4.48, "b": 3.151, "c": 8.793}, "sites": [["Ta", "2e", 0.25, 0, 0.1295], ["V", "2e", 0.25, 0, 0.6204], ["Mo", "2f", 0.25, 0.5, 0.3856], ["Mo", "2f", 0.25, 0.5, 0.8659]], "relaxed_in": "r²SCAN", "starting_structure": "a calculated one from the Alexandria database"}, "ground_state": {"method": "r²SCAN", "program": "dft", "energy_above_hull_meV_per_atom": 38, "magnetic_order": "none"}, "notes_on_the_results": {"notes": ["The free electrons' plasma energy is 7.17 eV (7.3 along a, 7.8 along b and 6.4 along c). The plasmon is given for light polarised along b, where the crystal conducts best. That polarisation's ε₁ first rises through zero at 1.97 eV, but with an ε₂ of 24 that is too damped to count as a plasmon. The lowest zero that is sharp, or has little loss, is the plasmon at 11.47 eV.", "For light polarised along b, the ε₂ of the transitions between bands is already over 1 at 0.3 eV, the lowest energy that is looked at, so no onset is given. A clear window, in which it stays under 1 just above the plasmon, is looked for only where the plasmon lies under 5 eV.", "The absorption of a small sphere of it in water has no strong, clear peak between 0.5 and 5 eV, but rises to 28 μm² per μm³ by 5 eV. The sphere's plasmon needs ε₁ near −3.5 and a small ε₂.", "From 3.61 eV to 4.03 eV, ε₁ is negative for one polarisation and positive for another, and that is the widest of several such stretches. But to count as hyperbolic it has to be larger in size than ε₂ in both, and no such range is 0.05 eV wide. Within that stretch it comes nearest at 3.88 eV, where ε is 1.5 + 21i along a, −1.0 + 21i along b and −2.1 + 22i along c."]}, "run_times": {"this_property": ["r²SCAN single point with independent-particle optics (8 atoms, 504 k-points, 252-point k-mesh for the optics, 134 bands, k·p interpolation between the k-points): 1.9 min on 4 vCPUs (AMD EPYC)."]}}